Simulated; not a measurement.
{"step": "Rh(EtCp)* + O* → Rh(cyclo[C(CHCH3)CHCHCHCH])* + OH*", "abbreviations": {"EtCp": "ethylcyclopentadienyl, C7H9"}, "face": "Rh(100)", "about": "Part of a network of reactions for the thermal atomic layer deposition of Rh on itself. The slab was cut from the crystal at rev-vdW-DF2's lattice (a = 3.811 Å), and is 7.6 Å thick, with its lowest 60% of atoms held. In rev-vdW-DF2 its surface energy is 14% above that of the lowest face that was tried, (111). In rev-vdW-DF2's tests of this slab with Cl, CO and an adatom, a finer k-mesh than the energies' moved an energy of adsorption by up to 0.01 eV (0.6%), a wider cell (where the site was the same) by 0.007 eV (0.4%), and more held layers by 0.02 eV (1.1%), where the percentages are of those energies' mean size.", "method": "Plane-wave PAW DFT in our DFT code. rev-vdW-DF2 made the structures and vibrations, from starts that learned potentials proposed, and r²SCAN+rVV10, optB88-vdW and RPBE are single points on those structures. optB88-vdW is close kin to rev-vdW-DF2, so their agreement shows little, and RPBE has no dispersion, so it binds large fragments too weakly. A star marks what is adsorbed. Each fragment is alone in its cell on a clean face, where a film that grows is crowded and rough. Energies are electronic, with no zero-point energy unless they say so. The slab is Rh80, with its lowest 48 atoms held, in a cell of 1.16 nm² by 27.5 Å, with a dipole correction. Its k-mesh is 2×2 shifted for structures and 3×3 for energies, which are extrapolated from a Gaussian smearing of 0.2 eV. Each energy had a search for lower electronic states. rev-vdW-DF2's also tested for a magnet, and the other methods have spin only where it found one. Wavenumbers are with the slab held still, so by the reduced mass the stretch of a bond to one of its atoms is too low, by up to about half where that atom is much the lighter. Reactants and products are each at their lowest found, and apart, from runs that aren't among those timed here. Atoms count as bonded within 1.22 times the sum of their covalent radii plus 0.1 Å, and hollows of different stacking aren't told apart.", "search": "The learned potential PET-MAD began 18 scans and 40 guesses with the bonds half made, and refined the lowest, which it also tried at 24 other places. Another learned potential climbed from 32 copies of the lowest tops. DFT tried 4 of the lowest paths, and a lower one may exist. Moves between sites and conformers are taken to be faster than the step. One calculator jumped between all these structures, which is the likely cause of any warning on its trajectory's energy.", "known_errors": ["Against 15 barriers of small molecules on Ru, Rh, Ir and NiAl, derived from measurements (three are those of functionals that match molecular beams, one of them RPBE), the mean absolute error was 0.41 eV (46% of the mean size) in rev-vdW-DF2, 0.50 (55%) in r²SCAN+rVV10, 0.35 (39%) in optB88-vdW and 0.16 (18%) in RPBE. On average rev-vdW-DF2 put the 7 from the gas 0.56 eV (77%) too low, the 5 splittings on the surface 0.29 eV (31%) too low and the 3 recombinations 0.28 eV (22%) too high. In rev-vdW-DF2, 29 differences between them of over 0.2 eV (0.87 on average) were 58% off, and 86% had the right sign. So rev-vdW-DF2 missed our pass mark (0.2 eV and 25%, with differences under 50% off and 85% right in sign). RPBE met it. Trends between faces are barely tested. No measured case had a halogen, a precursor or a large ligand, or was on Mo or a silicide.", "In all 26 whole reactions that were checked against tabulated enthalpies (of metal halides, carbonyls and RuO₄), all four methods put the way from the gaseous precursor to the film too far uphill, by a mean 1.6 to 1.9 eV a molecule (47% to 57% of the mean size). Their spread doesn't show this error, and how it's shared among the steps is unknown.", "A random 162 steps were searched again on PET-MAD alone, about three times as hard and from another seed. In rev-vdW-DF2 its top was over 0.1 eV lower (about 14% of a typical barrier) in 24, and that much higher in 11. Only 10 of the lower ones were converged saddles that lead to the products, and those were at most 0.5 eV lower.", "As a test of the program alone, VASP made r²SCAN+rVV10 single points on the same structures for 1099 steps of smaller fragments without spin. Its barriers differed from our DFT code's by a mean 0.004 eV (0.6% of their mean size), and by at most 0.03."], "outcome": "The top is a saddle that was converged on DFT's forces, with a negative curvature along its mode. DFT relaxations from its two sides gave the structures before and after it. Those could stop at 0.05 eV/Å, so either may be a shelf and no true minimum.", "top_above_the_reactants_eV": {"rev-vdW-DF2": 0.93, "r²SCAN+rVV10": 1.0, "optB88-vdW": 0.95, "RPBE": 0.96, "range": "0.07 eV, 7% of their mean size (0.07 eV without RPBE)"}, "reaction_energy_eV": {"rev-vdW-DF2": -0.64, "r²SCAN+rVV10": -0.77, "optB88-vdW": -0.53, "RPBE": 0.0, "range": "0.77 eV, 159% of their mean size (0.24 eV without RPBE)", "signs": "too near zero to tell"}, "rates": {"about": "By transition-state theory, at kT/h over the highest in free energy of the top and the two sides, with no tunnelling, diffusion or count of equivalent paths. Where two fragments meet, a constant is per site, and is to be multiplied by both coverages. The adsorbate's atoms vibrate harmonically on a rigid slab, with imaginary modes and those under 50 cm⁻¹ raised to that, which understates the entropy of what is loosely bound.", "°C": [200, 300, 400], "forward": {"rev-vdW-DF2_zero_point_change_to_the_top_eV": -0.14, "rev-vdW-DF2_prefactor_over_the_top_at_300_°C_per_s": "2.9e+12", "log10_rate_constant_per_s": {"rev-vdW-DF2": [4.1, 5.6, 6.6], "r²SCAN+rVV10": [3.3, 5.0, 6.1], "optB88-vdW": [3.8, 5.4, 6.5], "RPBE": [3.7, 5.3, 6.4], "range": [0.8, 0.6, 0.5], "range_without_RPBE": [0.8, 0.6, 0.5]}}, "backward": {"rev-vdW-DF2_zero_point_change_to_the_top_eV": -0.08, "rev-vdW-DF2_prefactor_over_the_top_at_300_°C_per_s": "3.4e+13", "log10_rate_constant_per_s": {"rev-vdW-DF2": [-2.3, 0.5, 2.4], "r²SCAN+rVV10": [-4.5, -1.3, 0.9], "optB88-vdW": [-1.4, 1.2, 3.1], "RPBE": [4.1, 5.7, 6.9], "range": [8.6, 7.0, 6.0], "range_without_RPBE": [3.1, 2.5, 2.2]}}}, "in_rev-vdW-DF2": {"apart": {"Rh(EtCp)*": "Rh to 4 Rh", "O*": "O to 4 Rh", "Rh(cyclo[C(CHCH3)CHCHCHCH])*": "Rh to 4 Rh; C to 1 Rh (×5)", "OH*": "O to 2 Rh"}, "along_the_path": {"before": {"eV_against_the_top_on_the_structures_mesh": -0.95, "parting_C6–H8_Å": 1.1, "forming_H8–O18_Å": 2.4, "bonded": "Rh to 4 Rh; O to 4 Rh"}, "top": {"eV_against_the_top_on_the_structures_mesh": 0.0, "parting_C6–H8_Å": 1.5, "forming_H8–O18_Å": 1.13, "bonded": "Rh to 4 Rh; O to 4 Rh"}, "after": {"eV_against_the_top_on_the_structures_mesh": -0.06, "parting_C6–H8_Å": 1.97, "forming_H8–O18_Å": 1.0, "bonded": "Rh to 4 Rh; O to 3 Rh"}}, "at_the_top": {"bonds_to_the_slab_Å": {"Rh1–Rh(s)": [2.58, 2.59, 2.6, 2.61], "O18–Rh(s)": [2.16, 2.22, 2.28, 2.36]}, "own_bonds_Å": {"C2–C6": 1.51, "Rh1–C9": 2.37, "C6–C9": 1.42, "Rh1–C10": 2.22, "C9–C10": 1.45, "Rh1–C12": 2.17, "C10–C12": 1.43, "Rh1–C14": 2.17, "C12–C14": 1.44, "Rh1–C16": 2.22, "C9–C16": 1.46, "C14–C16": 1.43}, "bader_charge_e": -0.4, "bader_charges_e": {"Rh1": 0.21, "C2": 0.03, "C6": -0.11, "C9": -0.03, "C10": -0.1, "C12": -0.07, "C14": -0.07, "C16": -0.09, "O18": -0.94}, "work_function_eV": {"clean": 5.37, "with_it": 4.41}, "d_band_centre_of_the_bonded_atoms_when_clean_eV": -1.7, "largest_move_of_a_slab_atom_Å": 0.06, "wavenumbers_cm-1": "796i 41 59 71 101 118 126 136 161 196 203 217 305 314 344 392 447 532 548 614 663 788 791 806 843 869 875 891 985 1012 1027 1038 1043 1059 1135 1178 1227 1267 1296 1329 1362 1367 1386 1432 1435 1514 2900 2941 3007 3018 3131 3138 3146 3155", "structure_Å": "Rh1 0.00 0.00 1.78; C2 -1.32 -3.64 3.92; H3 -2.14 -4.37 3.85; H4 -0.86 -3.75 4.92; H5 -0.55 -3.94 3.18; C6 -1.82 -2.24 3.68; H7 -2.82 -1.99 4.06; H8 -2.32 -2.43 2.28; C9 -0.91 -1.15 3.65; C10 0.54 -1.21 3.57; H11 1.13 -2.13 3.51; C12 1.08 0.11 3.67; H13 2.13 0.37 3.71; C14 -0.03 1.03 3.70; H15 0.04 2.11 3.77; C16 -1.23 0.26 3.61; H17 -2.24 0.67 3.60; O18 -2.59 -2.62 1.20; Rh(s) -1.35 -1.33 0.00; Rh(s) -1.35 1.37 0.05; Rh(s) 1.36 -1.34 0.04; Rh(s) 1.36 1.38 0.06; Rh(s) -4.06 -4.04 0.02; Rh(s) -4.05 -1.32 0.02; Rh(s) -1.35 -4.03 0.03"}}, "doubts": ["Some of these results are doubtful; see the notes after them."], "notes_on_the_results": {"doubts": ["Rh(cyclo[C(CHCH3)CHCHCHCH])* has a ring that lies on the slab, and holds its Rh by only one carbon, so it's well on the way to splitting."]}, "run_times": ["a search for a fragment's poses with the learned potential PET-MAD (97 atoms): 887 s on 16 vCPUs (Intel Xeon).", "a search for a step's saddles with the learned potential PET-MAD (98 atoms): 2,396 s on 16 vCPUs (AMD EPYC).", "rev-vdW-DF2 search for a saddle and its ends in our DFT code, with the learned potential PET-MAD choosing the steps, 2 runs (98 atoms): 1,244 to 1,356 s each on 16 vCPUs (AMD EPYC, Intel Xeon).", "rev-vdW-DF2 relaxation of a slab in our DFT code (80 atoms): 67 s on 16 vCPUs (Intel Xeon).", "rev-vdW-DF2 single point on a slab in our DFT code, with a search for lower electronic states, 3 runs (80 to 98 atoms): 27 to 740 s each on 16 vCPUs (AMD EPYC).", "r²SCAN+rVV10 single point on a slab in our DFT code, with a search for lower electronic states, 2 runs (80 to 98 atoms): 194 to 305 s each on 16 vCPUs (AMD EPYC, Intel Xeon).", "optB88-vdW single point on a slab in our DFT code, with a search for lower electronic states, 2 runs (80 to 98 atoms): 53 to 179 s each on 16 vCPUs (AMD EPYC, Intel Xeon).", "RPBE single point on a slab in our DFT code, with a search for lower electronic states, 2 runs (80 to 98 atoms): 59 to 92 s each on 16 vCPUs (AMD EPYC).", "searches for saddles and their ends with a learned potential, and not DFT (98 atoms): 22 s on one shared H100.", "rev-vdW-DF2 force constants of an adsorbate by finite differences in our DFT code, 3 runs (98 atoms): 815 to 1,592 s each on 16 vCPUs (AMD EPYC, Intel Xeon)."]}